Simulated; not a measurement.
{"formula": "Mg3Au2Bi", "space_group": "P4/mmm", "property": "plasma frequency and Fermi velocity", "method": {"name": "r²SCAN", "program": "The DFT code and BoltzTraP2 26.3.1", "known_error": "In our tests on 28 metals, its plasma frequencies missed the measured ones by 13% in the median and were mostly too high, most of all in the magnets Fe and FeSn, at 1.7 and 2.6 times the measured."}, "notes": ["BoltzTraP2 interpolated the bands from 2610 irreducible k-points. The sums over the Fermi surface are at 300 K, without spin–orbit coupling. The plasma frequency is Drude's, unscreened. All electrons are taken to have one mean free path λ, which isn't calculated. Correlations that make electrons heavier are left out."], "structure": {"cell": {"a": 3.326, "c": 11.161}, "sites": [["Mg", "1a", 0, 0, 0], ["Mg", "2g", 0, 0, 0.2826], ["Au", "2h", 0.5, 0.5, 0.1432], ["Bi", "1d", 0.5, 0.5, 0.5]], "relaxed_in": "r²SCAN", "starting_structure": "a calculated one from the Alexandria database"}, "values": {"plasma_frequency_eV": 7.69, "rms_fermi_velocity_1e5_m_per_s": 12.6, "resistivity_times_mean_free_path_1e-16_ohm_m2": 10.8, "lowest_plasma_frequency_eV": 6.25, "highest_plasma_frequency_eV": 8.32, "resistivity_times_mean_free_path_along_best_axis_1e-16_ohm_m2": 9.6, "resistivity_times_mean_free_path_along_worst_axis_1e-16_ohm_m2": 14.6}, "ground_state": {"method": "r²SCAN", "program": "dft", "energy_above_hull_meV_per_atom": 62, "magnetic_order": "none"}, "notes_on_the_results": {"notes": ["The plasma frequency is 8.32 eV in the ab plane and 6.25 along c, with a root mean square of 7.69. On their own k-mesh, these sums have 0.29 states per eV and atom at the Fermi level.", "The resistivity times λ is 9.60 × 10⁻¹⁶ Ω m² in the ab plane and 14.6 along c, with a harmonic mean of 10.8."]}, "run_times": {"this_property": ["r²SCAN single point with band energies, 2 runs (6 atoms, 392 k-points): 14 s (bands at 72 k-points) and 15 s (bands at 164 k-points) on 4 vCPUs (AMD EPYC).", "r²SCAN single point with band energies, 8 runs (6 atoms, 392 k-points): from 9 s (bands at 424 k-points) to 18 s (bands at 1,305 k-points) on 16 vCPUs (AMD EPYC), summing to 93 s.", "BoltzTraP2, band interpolation and Boltzmann transport, 5 runs (6 atoms): from 10 s (4 bands, 72 irreducible k-points) to 63 s (5 bands, 2,610 irreducible k-points) on 4 vCPUs (AMD EPYC), summing to 1.9 min.", "Together these used 34 vCPU-minutes."]}}